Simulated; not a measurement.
{"formula": "In2Se2S", "space_group": "I4_1md", "property": "point defect", "of": {"defect": "S on Se's site"}, "method": {"name": "r²SCAN+rVV10 supercell at one k-point, searched from several starting structures in PBEsol, corrected for its size, and set against HSE06's band edges", "program": "VASP 6.6.1, with our DFT code for the band edges and the permittivity, and pydefect 0.10.1 for the correction", "known_error": "This sort of defect wasn't checked systematically, but donors' levels deeper than 0.1 eV were 0.4 eV from measured ones on average, and anion vacancies' 0.6 eV; formation energies were 0.5 eV off for Schottky and Frenkel pairs, nearly all in halides, and a like calculation of neutral oxygen vacancies was 0.8 eV off."}, "notes": ["Charges from +2 to −2 were calculated, in a supercell of 50 atoms whose images lie 12.0 Å apart. There, at one mean-value k-point, away from Γ, VASP relaxed 15 defect structures with PBEsol, and then, with r²SCAN+rVV10, the best at each charge that the defect held. A relaxation stops, often at its first step in the second functional, once it is predicted to gain under 4 meV more in the first or 8 meV in the second, and that gain is counted. One that runs out of steps may have up to 50 meV left. The size correction (after Kumagai and Oba) uses a static permittivity of 7.1 to 8.3 by axis.", "An electron that might trap itself beside it wasn't sought. Only the nearest neighbours are listed, so longer bonds may be left out.", "The remaining notes are on the crystal's structure and ground state.", "The gap in r²SCAN+rVV10 is typically 20 to 30% too narrow, by our tests."], "caution": "Some of these results are doubtful; see the notes after them.", "structure": {"cell": {"a": 7.421, "c": 11.952}, "sites": [["In", "8b", 0, 0.2388, 0], ["Se", "8b", 0, 0.24, 0.2171], ["S", "4a", 0, 0, 0.6297]], "relaxed_in": "r²SCAN+rVV10", "starting_structure": "a calculated one from the Alexandria database"}, "values": {"stable_charges": null, "transition_levels": null, "formation_energy_with_fermi_level_at_valence_band_top_eV": null, "formation_energy_with_fermi_level_in_mid_gap_eV": null}, "ground_state": {"method": "r²SCAN+rVV10", "program": "our DFT code", "energy_above_hull_meV_per_atom": 86, "magnetic_order": "none"}, "notes_on_the_results": {"notes": ["The band edges are HSE06's, by our DFT code, 2.4 eV apart. Aligned by the mean electrostatic potential, HSE06's valence-band top lies 0.29 eV below r²SCAN+rVV10's, and its conduction-band bottom 0.24 eV above r²SCAN+rVV10's, whose gap is 1.83 eV with the supercell's settings. Unless it is said below, a deep level stays put while those edges move, so its depth changes by that edge's shift.", "The defect's levels aren't settled, since at a charge of +2 the whole cell rearranged. Started from the same rearrangement, the perfect supercell gains nothing that matters in PBEsol, so the rearrangement is the defect's own, and reaches too far for this cell.", "The study goes on without counting those runs of the defect, so none of the numbers below is settled. That leaves no calculated state at a charge of +2, though one there may be stable. It may lie far lower, so any formation energy below may be far too high, and any charge beyond those that were calculated is a guess. As the Fermi level rises through the gap, the defect's charge goes from +1 to 0. (+1/0) lies 0.05 eV above the valence-band top and 2.30 eV below the conduction-band bottom: its hole traps itself on a pair of Se that were 3.88 Å apart. That comes from the closed shell's own orbital, counted from the band edge, which avoids the self-interaction that spreads such a carrier. This level moves with that edge, so HSE06's shift is no part of its depth. This study doesn't try the perfect crystal, which may trap a hole as deeply by itself.", "At a charge of 0, it has 3 In at 2.49 to 2.55 Å, where Se had 3 In at 2.60 to 2.65 Å. At a charge of +1 the defect has the trapped hole. It is shared by two Se, which close from 3.88 to 3.39 Å and hold 40% and 38% of its orbital.", "Formation energy, not settled: 0.09 eV with the Fermi level in mid-gap (0.04 eV at the valence-band top and 0.09 eV at the conduction-band bottom), under the conditions of growth that favour the defect most, with chemical potentials, counted from the elements at 0 K, of −0.16 eV for S and 0.00 eV for Se, in equilibrium with solid In₂S₃ from the Materials Project and solid In₂Se₃ (structure by analogy). These energies put the crystal 86 meV per atom above its competing phases of other formulas, so it is taken as level with them, which narrows the chemical potentials' range or fixes them.", "At a charge of +2 at least one starting structure didn't settle, or rearranged the whole cell, and is left out.", "These further numbers aren't settled. A state at a charge of +2 isn't counted, since the whole cell rearranged. If it is counted, then by r²SCAN+rVV10's own states, at +2 and 0, without the trapped one, the uncounted state at a charge of +2 misses being stable by 0.51 eV. The distortion that traps the hole costs 0.74 eV, so that its light would peak at 1.56 eV."]}, "run_times": {"this_property": ["Our DFT code, r²SCAN single point, 2 runs (10 atoms): 5 s (3×3×3 k-mesh) and 13 s (5×5×5 k-mesh) on 4 vCPUs (Intel Xeon).", "Our DFT code, r²SCAN single point with band energies, 4 runs (10 atoms): from 9 s (3×3×3 k-mesh, bands at 8 k-points) to 32 s (3×3×3 k-mesh, bands at 42 k-points) on 4 vCPUs (Intel Xeon), summing to 72 s.", "Our DFT code, HSE06 single point with band energies (10 atoms, 3×3×3 k-mesh, bands at 2 k-points): 61 s on 16 vCPUs (AMD EPYC).", "Our DFT code, r²SCAN DFPT Γ-point phonons, permittivity and Born charges with their ground state (10 atoms, 75 k-points, further k-points of its own for the field's response): 85 s on 4 vCPUs (AMD EPYC 9R45).", "pydefect, finite-size charge corrections, 21 runs: 2 to 5 s each on 4 vCPUs, summing to 60 s.", "Its runs, timed or not, include those on the perfect crystal, and any on an element, but not those behind its hull of competing phases."]}}